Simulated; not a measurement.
{"formula": "Cs2AlBS4", "space_group": "Fddd", "property": "electric field gradients and quadrupole couplings", "method": {"name": "r²SCAN+rVV10", "program": "dft", "known_error": "In our tests on 74 crystals, 83 quadrupole couplings of various elements lay typically 10% from the measured ones, and within 25% four times in five, though small ones can be far off."}, "notes": ["The gradients are for atoms at rest. Vzz is the tensor's principal value of largest size. A coupling is the size of eQVzz/h, for the isotope's tabulated quadrupole moment Q (Stone, IAEA, INDC(NDS)-0833, 2021).", "The remaining notes are on the crystal's structure and ground state.", "The gap in r²SCAN+rVV10 is typically 20 to 30% too narrow, by our tests."], "structure": {"origin_choice": 2, "cell": {"a": 5.498, "b": 13.357, "c": 24.319}, "sites": [["Cs", "16g", 0.125, 0.125, 0.3007], ["Al", "8a", 0.125, 0.125, 0.125], ["B", "8b", 0.125, 0.125, 0.625], ["S", "32h", 0.0896, 0.2924, 0.8286]], "relaxed_in": "r²SCAN+rVV10", "starting_structure": "a calculated one from the Alexandria database"}, "values": {"sites": {"Cs": {"Vzz_1e21_V_per_m2": 9.27, "asymmetry": 0.54, "isotope": "133Cs", "quadrupole_coupling_size_MHz": 0.769, "highest_NQR_line_MHz": 0.16}, "Al": {"Vzz_1e21_V_per_m2": -1.03, "asymmetry": 0.0, "Vzz_axis": "along a", "isotope": "27Al", "quadrupole_coupling_size_MHz": 3.64, "highest_NQR_line_MHz": 1.09}, "B": {"Vzz_1e21_V_per_m2": 0.095, "asymmetry": 0.57, "isotope": "11B", "quadrupole_coupling_size_MHz": 0.094, "highest_NQR_line_MHz": 0.049}, "S": {"Vzz_1e21_V_per_m2": 9.96, "asymmetry": 0.67, "isotope": "33S", "quadrupole_coupling_size_MHz": 16.7, "highest_NQR_line_MHz": 8.96}}}, "ground_state": {"method": "r²SCAN+rVV10", "program": "dft", "energy_above_hull_meV_per_atom": 48, "magnetic_order": "none"}, "notes_on_the_results": {"notes": ["By Löwdin's projections, Al's p orbital along the axis of Vzz holds 0.50 electrons, and the two across it 0.57 each on average. These counts move charge from anions to cations, so they compare only between sites with like neighbours, and to about 0.03 electron. In our tests an imbalance of under 0.2 electron followed the gradient poorly."]}, "run_times": {"this_property": ["r²SCAN+rVV10 single point with electric field gradients (16 atoms, 80 k-points): 46 s on 4 vCPUs (Intel Xeon).", "r²SCAN+rVV10 single point (16 atoms, 80 k-points): 53 s on 4 vCPUs (Intel Xeon).", "Together these used 6.6 vCPU-minutes."]}}